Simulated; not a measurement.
{"formula": "Ba2Mg6PdZn", "space_group": "Fm-3m", "property": "Bader charges", "method": {"name": "r²SCAN, with Bader's analysis of the density", "program": "our DFT code", "known_error": "In our tests on over 100 crystals, our DFT code's and VASP's mean charges of an element differed by 0.01 e in the median, and by about 0.3 e at most, in perchlorates, where our DFT code's match a calculation with all the electrons."}, "notes": ["A Bader charge is not an oxidation state: in a salt it's usually smaller, and in an alloy it also counts how the atoms share the space.", "Our own script averages the atoms' charges, and gives any maximum of the density on a bond between two like atoms of a non-metal or metalloid to those atoms.", "Electrons between the atoms, as in an electride, count as an atom's unless the density has a maximum there.", "The remaining notes are on the crystal's structure and ground state.", "r²SCAN can give a metal moments that are too large, or that the real one lacks, and can choose the wrong order."], "structure": {"cell": {"a": 10.415}, "sites": [["Ba", "8c", 0.25, 0.25, 0.25], ["Mg", "24e", 0.2447, 0, 0], ["Pd", "4a", 0, 0, 0], ["Zn", "4b", 0.5, 0.5, 0.5]], "relaxed_in": "r²SCAN", "starting_structure": "a calculated one from the Alexandria database"}, "values": {"mean_charges_e": {"Ba": 0.95, "Mg": 1.05, "Pd": -4.57, "Zn": -3.62}, "mean_basin_volumes_Å3": {"Ba": 33.9, "Mg": 14.8, "Pd": 66.1, "Zn": 59.9}}, "ground_state": {"method": "r²SCAN", "program": "our DFT code", "energy_above_hull_meV_per_atom": 55, "magnetic_order": "ferromagnetic"}, "run_times": {"this_property": ["Our DFT code, r²SCAN single point with Bader charges (10 atoms, 7×7×7 k-mesh, spin-polarised): 41 s on 4 vCPUs (AMD EPYC)."]}}